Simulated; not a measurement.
{"material": "amorphous SiO₂/largely crystalline HfO₂ with an oxide layer of 75% Ti and 25% Li", "family": "dipole layers between amorphous silica and largely crystalline hafnia", "design": {"dopant": "Li", "codopant": "Ti", "share": 75}, "added_cations_1e14_per_cm2": {"Li": 1.81, "Ti": 5.44}, "method": "Learned potentials made this structure. NEP89 quenched the two films, and PET-MAD relaxed them, and then, with every mass set to 25 u, melted the middle of the stack at 5000 K, held it at 3200 K for 4.5 ps, cooled it to 1400 K in 9 ps and then to 100 K, and relaxed it. r²SCAN at 500 eV (PAW, Γ point, dipole correction) then relaxed it for up to 12 steps, towards 0.12 eV/Å. Atoms tagged 0 stayed where the potentials put them, and those tagged 2 moved as one body. The undoped stacks' and crystalline oxides' values were calculated beforehand in the DFT code, with the same PAW files. A threshold shift is the vacuum step of a blank, which is the same stack with a layer of HfO₂, less this stack's.", "check_against_measurements": "This method missed its check: for six elements, differences between mean shifts were 0.32 V off, where 0.25 was allowed and predicting no change gives 0.44. That supports a large change's direction, and not its size. The other quantities are unchecked. No measured shift was compared for Li. Measured with Ti alone, in other stacks: about +0.25 V for 1 nm of its oxide (Maeng et al., Applied Physics Letters 96, 082905, 2010).", "limits": "There is no silicon channel, gate metal or fixed charge, and the layer was put at the interface by hand. The potentials have no explicit long-range electrostatics. PET-MAD's energies favour large dipoles more than r²SCAN's do, so it probably exaggerates differences between layers. The slab's free faces can set its gap. The melt's height is fixed by an assumed volume for each oxide, which the added thickness mostly repeats.", "note": "This is one small glass. Its step scatters from glass to glass by 0.6 to 1.2 V, depending on the layer, so only the mean of many is a prediction. A state's shares are as the DFT code divides it among the atoms, and another division would give other shares.", "zero_of_the_shifts": "The blank only adds HfO₂ to HfO₂, which should shift nothing, yet its vacuum step lies 0.26 ± 0.05 V from that of the stack with no layer, for an unknown cause. So the zero of these shifts is unsure by about that much, and those from the blank were mostly more negative than the measured ones.", "threshold_shift_of_all_cells_V": {"mean": -0.454, "standard_error": 0.077, "cells": 128, "mean_from_the_stack_with_no_layer": -0.189}, "r2SCAN": {"vacuum_step_hafnia_less_silica_eV": -1.437, "slab_gap_eV": 3.123, "highest_filled_state_shares": {"O": 0.94, "Si": 0.02, "Hf": 0.03, "Ti": 0.0, "Li": 0.0}, "lowest_empty_state_shares": {"O": 0.18, "Si": 0.0, "Hf": 0.03, "Ti": 0.78, "Li": 0.0}, "threshold_shift_V": -0.417, "largest_force_left_eV_per_angstrom": 0.115, "dopants": {"Li": {"effective_coordination_number": 2.73, "oxygen_bond_angstrom": 1.967, "share_of_its_oxygens_on_Si": 0.17, "share_of_its_oxygens_on_Hf": 0.83}, "Ti": {"effective_coordination_number": 4.02, "oxygen_bond_angstrom": 1.857, "share_of_its_oxygens_on_Si": 0.3, "share_of_its_oxygens_on_Hf": 0.65}}, "Si_O_Si_bridges": 43, "oxygens_on_one_Si": 10, "O_O_bonds": 0}, "structure_from_the_learned_potentials": {"cell_angstrom": [10.5, 10.5, 28.0], "elements": "O O O O O O O O O O Si O O Si O Si O Si Si Si O O Si O Si Si O O O O O O O O O Si Si Si Si O O O O Si Si Si Si O O O O O O Si O Si Si Si O Si Si O O O Si O O O O O O O Hf O O Hf O O O Hf Hf O Hf O Hf Hf Hf Hf O Hf O O Hf O O O Hf Hf Hf O O O O O O O O O O O O Hf Hf O Hf Hf O O O Hf O O Hf O O O O O Hf O O O O O O Hf O O Hf O O O O Hf O O Ti Ti O O Ti Ti O O O Li Ti O O O Ti O Li O O", "tags": "000000101001100110010111001110000001011111110011010100101011101010111111111211222211112211212122112222211112221211221211111121212122122122112222111111111111111111111", "positions_angstrom": [[5.554, 1.892, 6.002], [6.562, 4.452, 5.494], [10.26, 9.547, 7.44], [0.335, 1.472, 8.558], [4.855, 10.169, 7.367], [3.696, 0.195, 5.026], [9.321, 2.404, 11.022], [0.95, 10.071, 5.113], [6.559, 6.24, 12.721], [6.982, 8.707, 7.468], [5.445, 3.518, 6.296], [1.14, 6.438, 15.317], [2.84, 10.402, 11.33], [2.313, 3.588, 5.93], [0.058, 5.784, 7.705], [3.407, 7.224, 9.253], [2.006, 5.652, 11.935], [0.138, 5.9, 6.091], [1.889, 1.726, 8.162], [1.903, 9.284, 10.672], [4.656, 7.613, 8.272], [4.0, 6.929, 10.718], [10.103, 6.586, 14.616], [8.042, 3.728, 9.252], [2.177, 0.62, 5.486], [10.296, 10.442, 8.768], [7.126, 3.773, 11.74], [1.534, 8.242, 11.846], [1.071, 9.329, 15.583], [8.821, 9.131, 5.409], [3.919, 3.954, 5.839], [5.776, 3.847, 7.886], [0.394, 7.495, 5.741], [2.238, 0.575, 7.095], [6.264, 9.827, 5.226], [7.374, 0.017, 10.196], [7.304, 8.705, 5.854], [2.834, 1.499, 11.027], [0.801, 5.584, 9.159], [1.379, 2.077, 11.417], [8.716, 10.426, 9.29], [6.368, 5.542, 9.993], [2.386, 6.008, 8.853], [3.583, 6.002, 11.984], [7.601, 5.665, 5.936], [6.919, 4.729, 8.69], [6.822, 10.383, 13.198], [7.63, 10.222, 11.797], [7.612, 5.646, 7.559], [2.588, 8.606, 9.371], [9.173, 5.46, 5.49], [5.789, 9.157, 13.262], [2.057, 3.175, 7.478], [10.387, 9.056, 5.897], [0.553, 9.881, 10.056], [5.102, 0.3, 5.882], [6.216, 5.121, 11.583], [5.566, 8.991, 8.232], [0.59, 4.155, 9.964], [0.822, 6.788, 11.79], [7.841, 2.845, 10.588], [7.103, 7.134, 5.4], [3.842, 6.892, 13.308], [1.957, 2.213, 5.064], [0.235, 3.179, 11.265], [1.336, 4.87, 5.58], [6.122, 9.593, 9.66], [0.024, 3.765, 12.777], [5.313, 2.64, 15.484], [0.204, 6.626, 10.283], [2.92, 1.66, 9.401], [6.914, 1.579, 10.22], [4.893, 2.89, 17.565], [10.29, 1.807, 17.449], [9.294, 7.957, 15.072], [1.401, 7.173, 21.442], [6.968, 6.659, 17.292], [8.376, 1.627, 19.275], [8.401, 5.808, 22.917], [10.151, 4.508, 22.546], [4.903, 1.924, 21.445], [4.903, 5.805, 22.914], [10.19, 5.626, 18.864], [8.407, 9.557, 19.175], [10.119, 3.193, 14.61], [8.369, 8.15, 17.647], [6.649, 9.757, 22.544], [6.654, 4.512, 22.544], [10.062, 4.225, 17.405], [6.608, 0.129, 18.865], [6.65, 8.284, 21.152], [1.478, 4.264, 18.968], [1.4, 1.922, 21.446], [1.504, 6.826, 19.256], [1.4, 8.613, 22.967], [8.399, 0.555, 22.921], [4.951, 8.089, 17.419], [10.112, 0.286, 18.821], [10.149, 9.759, 22.545], [3.152, 3.034, 21.16], [10.151, 3.034, 21.158], [8.398, 8.614, 22.964], [4.904, 3.364, 22.971], [8.248, 2.786, 15.501], [1.268, 9.586, 18.565], [4.902, 6.886, 19.142], [4.87, 4.34, 19.05], [4.898, 0.555, 22.916], [10.151, 8.284, 21.154], [3.151, 8.285, 21.154], [9.393, 9.928, 16.96], [8.4, 7.172, 21.439], [3.169, 5.531, 18.83], [6.705, 4.012, 17.369], [4.9, 7.173, 21.44], [3.152, 4.508, 22.547], [1.382, 1.589, 19.321], [1.402, 5.804, 22.915], [3.407, 4.234, 14.291], [6.677, 5.451, 18.877], [10.19, 7.182, 17.505], [5.345, 7.469, 15.497], [1.539, 8.062, 17.092], [3.109, 6.702, 17.093], [8.402, 3.365, 22.971], [8.423, 6.901, 19.334], [10.148, 5.756, 20.959], [6.628, 9.232, 17.316], [8.401, 1.922, 21.446], [4.944, 1.622, 19.203], [1.4, 3.362, 22.974], [3.144, 0.506, 20.96], [2.998, 1.691, 17.399], [3.151, 5.757, 20.96], [10.147, 0.506, 20.961], [3.102, 0.186, 18.776], [4.901, 8.613, 22.968], [6.648, 0.507, 20.96], [8.481, 2.997, 17.755], [3.126, 1.324, 14.343], [1.398, 0.554, 22.919], [6.653, 5.756, 20.957], [6.654, 3.035, 21.157], [3.15, 9.76, 22.545], [10.243, 1.134, 14.604], [3.323, 9.317, 17.096], [4.21, 2.406, 13.739], [1.346, 2.871, 17.737], [7.78, 10.478, 14.554], [10.282, 6.702, 12.989], [5.5, 7.45, 13.75], [9.873, 9.937, 15.203], [4.638, 4.77, 11.867], [1.272, 3.516, 15.714], [8.409, 4.391, 19.232], [2.526, 0.135, 15.593], [2.488, 4.954, 15.554], [4.849, 9.594, 19.05], [6.707, 1.404, 17.216], [3.971, 2.202, 11.89], [6.868, 1.616, 15.326], [3.275, 4.199, 17.118], [7.547, 5.35, 15.837], [9.295, 5.206, 14.924], [6.043, 1.307, 13.533]]}, "structure_after_r2SCAN": {"cell_angstrom": [10.5, 10.5, 28.0], "elements": "O O O O O O O O O O Si O O Si O Si O Si Si Si O O Si O Si Si O O O O O O O O O Si Si Si Si O O O O Si Si Si Si O O O O O O Si O Si Si Si O Si Si O O O Si O O O O O O O Hf O O Hf O O O Hf Hf O Hf O Hf Hf Hf Hf O Hf O O Hf O O O Hf Hf Hf O O O O O O O O O O O O Hf Hf O Hf Hf O O O Hf O O Hf O O O O O Hf O O O O O O Hf O O Hf O O O O Hf O O Ti Ti O O Ti Ti O O O Li Ti O O O Ti O Li O O", "tags": "000000101001100110010111001110000001011111110011010100101011101010111111111211222211112211212122112222211112221211221211111121212122122122112222111111111111111111111", "positions_angstrom": [[5.554, 1.892, 6.002], [6.562, 4.452, 5.494], [10.26, 9.547, 7.44], [0.335, 1.472, 8.558], [4.855, 10.169, 7.367], [3.696, 0.195, 5.026], [9.359, 2.428, 11.048], [0.95, 10.071, 5.113], [6.616, 6.168, 12.62], [6.982, 8.707, 7.468], [5.445, 3.518, 6.296], [1.244, 6.208, 15.115], [2.888, 10.375, 11.26], [2.313, 3.588, 5.93], [0.058, 5.784, 7.705], [3.392, 7.228, 9.219], [2.007, 5.658, 11.902], [0.138, 5.9, 6.091], [1.889, 1.726, 8.162], [1.904, 9.283, 10.628], [4.656, 7.613, 8.272], [3.978, 6.984, 10.699], [10.176, 6.443, 14.51], [8.033, 3.704, 9.245], [2.177, 0.62, 5.486], [10.296, 10.442, 8.768], [7.088, 3.718, 11.704], [1.567, 8.249, 11.816], [1.298, 9.102, 15.256], [8.821, 9.131, 5.409], [3.919, 3.954, 5.839], [5.776, 3.847, 7.886], [0.394, 7.495, 5.741], [2.238, 0.575, 7.095], [6.264, 9.827, 5.226], [7.406, -0.027, 10.131], [7.304, 8.705, 5.854], [2.904, 1.473, 10.966], [0.82, 5.571, 9.139], [1.452, 2.054, 11.358], [8.709, 10.443, 9.195], [6.373, 5.557, 9.962], [2.406, 5.98, 8.836], [3.582, 6.003, 11.926], [7.601, 5.665, 5.936], [6.919, 4.729, 8.69], [7.008, 10.219, 13.06], [7.778, 10.024, 11.661], [7.612, 5.646, 7.559], [2.528, 8.586, 9.307], [9.173, 5.46, 5.49], [5.89, 9.087, 13.226], [2.057, 3.175, 7.478], [10.387, 9.056, 5.897], [0.529, 9.89, 10.075], [5.102, 0.3, 5.882], [6.199, 5.064, 11.512], [5.566, 8.991, 8.232], [0.614, 4.151, 9.956], [0.841, 6.806, 11.737], [7.872, 2.815, 10.582], [7.103, 7.134, 5.4], [3.871, 6.832, 13.283], [1.957, 2.213, 5.064], [0.305, 3.163, 11.257], [1.336, 4.87, 5.58], [6.114, 9.586, 9.652], [0.201, 3.726, 12.783], [5.578, 2.447, 15.317], [0.226, 6.638, 10.238], [2.969, 1.649, 9.35], [6.96, 1.526, 10.266], [5.227, 2.591, 17.414], [10.644, 1.686, 17.298], [9.376, 7.725, 15.171], [1.729, 6.772, 21.199], [7.191, 6.426, 17.098], [8.687, 1.265, 19.037], [8.728, 5.406, 22.675], [10.479, 4.107, 22.304], [5.231, 1.523, 21.202], [5.231, 5.403, 22.672], [10.453, 5.322, 18.59], [8.756, 9.215, 18.88], [10.312, 3.21, 14.64], [8.689, 7.86, 17.297], [6.977, 9.356, 22.301], [6.981, 4.11, 22.302], [10.012, 4.187, 16.967], [6.967, -0.193, 18.621], [6.977, 7.883, 20.91], [1.698, 3.911, 18.61], [1.728, 1.521, 21.204], [1.826, 6.42, 19.075], [1.727, 8.212, 22.724], [8.727, 0.154, 22.679], [5.314, 7.782, 17.233], [10.435, 0.012, 18.568], [10.477, 9.357, 22.302], [3.48, 2.633, 20.918], [10.479, 2.633, 20.916], [8.726, 8.213, 22.722], [5.232, 2.963, 22.729], [8.464, 2.591, 15.314], [1.574, 9.279, 18.252], [5.165, 6.534, 18.904], [5.172, 4.005, 18.884], [5.225, 0.154, 22.674], [10.479, 7.883, 20.912], [3.479, 7.884, 20.912], [9.671, 9.845, 16.718], [8.728, 6.771, 21.197], [3.448, 5.195, 18.602], [6.984, 3.756, 17.168], [5.228, 6.772, 21.198], [3.48, 4.107, 22.304], [1.771, 1.208, 19.085], [1.729, 5.402, 22.673], [3.7, 4.066, 14.192], [6.992, 5.15, 18.66], [10.557, 7.003, 17.394], [5.588, 7.146, 15.323], [1.812, 7.803, 16.718], [3.303, 6.313, 16.789], [8.73, 2.964, 22.729], [8.717, 6.539, 19.054], [10.476, 5.354, 20.717], [6.932, 8.977, 17.036], [8.729, 1.52, 21.204], [5.288, 1.261, 18.998], [1.728, 2.961, 22.732], [3.471, 0.105, 20.718], [3.391, 1.326, 17.181], [3.479, 5.356, 20.718], [10.474, 0.105, 20.719], [3.424, -0.203, 18.538], [5.228, 8.211, 22.725], [6.976, 0.105, 20.718], [8.755, 2.739, 17.563], [3.391, 1.124, 14.207], [1.726, 0.153, 22.676], [6.98, 5.355, 20.714], [6.981, 2.634, 20.915], [3.477, 9.358, 22.302], [10.484, 1.062, 14.504], [3.636, 8.956, 16.818], [4.449, 2.239, 13.609], [1.854, 2.47, 17.483], [8.045, 10.309, 14.345], [10.269, 6.764, 12.91], [5.582, 7.347, 13.607], [10.121, 9.895, 14.977], [4.612, 4.762, 11.746], [1.557, 3.34, 15.635], [8.706, 4.016, 19.088], [2.913, -0.356, 15.165], [2.768, 4.778, 15.443], [5.185, 9.243, 18.81], [7.002, 1.154, 17.006], [4.096, 2.15, 11.778], [7.113, 1.432, 15.138], [3.594, 3.84, 16.941], [7.62, 5.094, 15.634], [9.327, 5.08, 14.677], [6.277, 1.166, 13.349]]}, "run_times": ["melt and quench of 2 cells with the learned potential PET-MAD, 64 runs (165 atoms): 2,270 to 5,485 s each on 4 vCPUs (AMD EPYC, Intel Xeon).", "r²SCAN relaxation, 128 runs (165 atoms): 124 to 843 s each on 16 vCPUs (AMD EPYC, Intel Xeon).", "HSE06 single point, 4 runs (165 atoms): 485 to 1,230 s each on 16 vCPUs (AMD EPYC, Intel Xeon)."]}